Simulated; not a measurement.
{"series": "X• + H₂O → X–OH + H (X is the site's own atom), at the dangling bond that H113 leaves in a stack of SiO₂ on Si(001) (model 3), and in stacks of the same bonding, by the channel's share of Ge", "what_changes": "the channel's share of Ge", "about": "These values are gathered from the members' own records, and the series may have further members that aren't given here. A pair of members is compared in the methods that have both. The methods disagree on it if two put it in opposite orders, each by more than any stated margin, and it's otherwise too close to tell if one is within that margin. Signs are counted likewise. A percentage is null where the mean size is within the margin. Agreement between methods doesn't show that they're right.", "quantities": [{"quantity": "the reverse barrier, in eV", "methods_and_checks": [{"for": ["0%: a dangling bond on Si, backed by three O, with Si"], "about": "Plane-wave PAW DFT, with waves that fade out about a cutoff of 510 eV and end at 561, the one k-point (¼, ¼, ¼) and 0.01 eV of Gaussian smearing. A learned potential proposed each route, and r²SCAN and HSE06 each relaxed its ends and its elastic band, unless a member's note says otherwise. The other hybrids are single points on HSE06's path, and the other functionals on r²SCAN's. Each member has its own lowest route, so the partner atoms can differ, as well as what the series changes. A route has a start and an end. Each is this route's own local minimum, with the reactants or the products side by side, and their lowest form can lie well under it. A site alone was relaxed once from the clean stack's structure, with no search for lower forms. Against 10 measured activation energies of H₂'s reaction with dangling bonds and of the H's loss, with zero-point terms, HSE06 was 0.35 eV off on average (16% of their size). That missed our marks, but beat predicting no change between like cases. The others' mean misses were: HISS 0.36 eV (17%), r²SCAN 0.39 eV (18%). At the Si and Ge of a channel, its barriers counted from H₂ in the gas were on average 0.33 eV too low (21%), and its energies to free an H atom 0.48 eV too high (18%). Some of the measured barriers count from H₂ dissolved in the oxide, which could move that first error by 0.1 eV (6%) either way. Those are all in Si, SiGe, SiC or SiO₂, and no other material's, passivant's or step's energy was checked. On SiO₂ on Si(001) (model 3): The disorder of so small a cell leaves a built-in field of about 0.5 V/nm in the film, in HSE06, which shifts its levels with depth."}, {"for": ["25%: a dangling bond on Si, backed by three O, with Si₀.₇₅Ge₀.₂₅"], "about": "Plane-wave PAW DFT, with waves that fade out about a cutoff of 510 eV and end at 561, the one k-point (¼, ¼, ¼) and 0.01 eV of Gaussian smearing. A learned potential proposed each route, and r²SCAN and HSE06 each relaxed its ends and its elastic band, unless a member's note says otherwise. The other hybrids are single points on HSE06's path, and the other functionals on r²SCAN's. Each member has its own lowest route, so the partner atoms can differ, as well as what the series changes. A route has a start and an end. Each is this route's own local minimum, with the reactants or the products side by side, and their lowest form can lie well under it. A site alone was relaxed once from the clean stack's structure, with no search for lower forms. Against 10 measured activation energies of H₂'s reaction with dangling bonds and of the H's loss, with zero-point terms, HSE06 was 0.35 eV off on average (16% of their size). That missed our marks, but beat predicting no change between like cases. The others' mean misses were: HISS 0.36 eV (17%), r²SCAN 0.39 eV (18%). At the Si and Ge of a channel, its barriers counted from H₂ in the gas were on average 0.33 eV too low (21%), and its energies to free an H atom 0.48 eV too high (18%). Some of the measured barriers count from H₂ dissolved in the oxide, which could move that first error by 0.1 eV (6%) either way. Those are all in Si, SiGe, SiC or SiO₂, and no other material's, passivant's or step's energy was checked. On SiO₂ on strained Si₀.₇₅Ge₀.₂₅(001): The disorder of so small a cell leaves a built-in field of about 0.5 V/nm in the film, in HSE06, which shifts its levels with depth. The alloy's order has two planes of pure Si and two of half Ge in turn, which a trend with depth will follow. The three planes beside interface 2 have no Ge."}, {"for": ["50%: a dangling bond on Si, backed by three O, with Si₀.₅Ge₀.₅"], "about": "Plane-wave PAW DFT, with waves that fade out about a cutoff of 510 eV and end at 561, the one k-point (¼, ¼, ¼) and 0.01 eV of Gaussian smearing. A learned potential proposed each route, and r²SCAN and HSE06 each relaxed its ends and its elastic band, unless a member's note says otherwise. The other hybrids are single points on HSE06's path, and the other functionals on r²SCAN's. Each member has its own lowest route, so the partner atoms can differ, as well as what the series changes. A route has a start and an end. Each is this route's own local minimum, with the reactants or the products side by side, and their lowest form can lie well under it. A site alone was relaxed once from the clean stack's structure, with no search for lower forms. Against 10 measured activation energies of H₂'s reaction with dangling bonds and of the H's loss, with zero-point terms, HSE06 was 0.35 eV off on average (16% of their size). That missed our marks, but beat predicting no change between like cases. The others' mean misses were: HISS 0.36 eV (17%), r²SCAN 0.39 eV (18%). At the Si and Ge of a channel, its barriers counted from H₂ in the gas were on average 0.33 eV too low (21%), and its energies to free an H atom 0.48 eV too high (18%). Some of the measured barriers count from H₂ dissolved in the oxide, which could move that first error by 0.1 eV (6%) either way. Those are all in Si, SiGe, SiC or SiO₂, and no other material's, passivant's or step's energy was checked. On SiO₂ on strained Si₀.₅Ge₀.₅(001): The disorder of so small a cell leaves a built-in field of about 0.5 V/nm in the film, in HSE06, which shifts its levels with depth."}], "members": [{"member": "0%: a dangling bond on Si, backed by three O, with Si", "note": "In HSE06 and r²SCAN the step between the relaxed ends differs from its name, as Si112–O209 is bonded at both ends. In r²SCAN another route's end, with the products placed otherwise, lies 1.10 eV under this one's, so the barrier from there is that much higher.", "HSE06": 0.85, "HISS": 1.04, "LC-ωPBE": 1.1, "r²SCAN": 0.69, "r²SCAN+rVV10": 0.67, "RPBE": 0.6}, {"member": "25%: a dangling bond on Si, backed by three O, with Si₀.₇₅Ge₀.₂₅", "note": "In HSE06 and r²SCAN the step between the relaxed ends differs from its name, as Si112–O209 is bonded at both ends. In HSE06 and r²SCAN the H that is given off ends bonded to Si1, and not as a free atom. In r²SCAN the path passes a well of at least 0.21 eV, so it is more than one step, and only one of its tops was climbed.", "HSE06": 1.97, "HISS": 2.18, "LC-ωPBE": 2.23, "r²SCAN": 1.94, "r²SCAN+rVV10": 1.91, "RPBE": 1.71}, {"member": "50%: a dangling bond on Si, backed by three O, with Si₀.₅Ge₀.₅", "note": "In HSE06 and r²SCAN the program warned that an end may lie above its minimum, which would make the barrier from it too low. In HSE06 the path passes a well of at least 0.50 eV, so it is more than one step, and only one of its tops was climbed. In HSE06 the path dips at least 0.38 eV under its start on that side of the top, so the barrier from that dip is higher. In HSE06 the path dips at least 0.07 eV under its end on that side of the top, so the barrier from that dip is higher. In r²SCAN the path dips at least 0.08 eV under its start on that side of the top, so the barrier from that dip is higher.", "HSE06": 0.81, "HISS": 1.0, "LC-ωPBE": 1.07, "r²SCAN": 0.78, "r²SCAN+rVV10": 0.76, "RPBE": 0.63}], "agreement": {"margin": 0.05, "all methods": {"on_each_member's_sign": {"agree": 3, "disagree": 0}, "on_each_pair's_order": {"agree": 2, "disagree": 0, "too_close_to_tell": 1}}, "HISS against HSE06": {"on_each_member's_sign": {"agree": 3, "disagree": 0}, "on_each_pair's_order": {"agree": 2, "disagree": 0, "too_close_to_tell": 1}, "mean_difference": 0.197, "mean_absolute_difference_as_percent_of_the_mean_size": 16.3, "mean_absolute_difference_in_changes_between_members_as_percent_of_their_mean_size": 1.7}, "LC-ωPBE against HSE06": {"on_each_member's_sign": {"agree": 3, "disagree": 0}, "on_each_pair's_order": {"agree": 2, "disagree": 0, "too_close_to_tell": 1}, "mean_difference": 0.257, "mean_absolute_difference_as_percent_of_the_mean_size": 21.2, "mean_absolute_difference_in_changes_between_members_as_percent_of_their_mean_size": 0.9}, "r²SCAN against HSE06": {"on_each_member's_sign": {"agree": 3, "disagree": 0}, "on_each_pair's_order": {"agree": 2, "disagree": 0, "too_close_to_tell": 1}, "mean_difference": -0.0733, "mean_absolute_difference_as_percent_of_the_mean_size": 6.1, "mean_absolute_difference_in_changes_between_members_as_percent_of_their_mean_size": 11.2}, "r²SCAN+rVV10 against HSE06": {"on_each_member's_sign": {"agree": 3, "disagree": 0}, "on_each_pair's_order": {"agree": 2, "disagree": 0, "too_close_to_tell": 1}, "mean_difference": -0.0967, "mean_absolute_difference_as_percent_of_the_mean_size": 8.0, "mean_absolute_difference_in_changes_between_members_as_percent_of_their_mean_size": 11.2}, "RPBE against HSE06": {"on_each_member's_sign": {"agree": 3, "disagree": 0}, "on_each_pair's_order": {"agree": 2, "disagree": 0, "too_close_to_tell": 1}, "mean_difference": -0.23, "mean_absolute_difference_as_percent_of_the_mean_size": 19.0, "mean_absolute_difference_in_changes_between_members_as_percent_of_their_mean_size": 6.9}}}, {"quantity": "the top's height over the separated reactants, with the site neutral, any molecule in the gas and any carrier at the band edge of the material that each member names, in eV", "methods_and_checks": [{"for": ["0%: a dangling bond on Si, backed by three O, with Si"], "about": "Plane-wave PAW DFT, with waves that fade out about a cutoff of 510 eV and end at 561, the one k-point (¼, ¼, ¼) and 0.01 eV of Gaussian smearing. A learned potential proposed each route, and r²SCAN and HSE06 each relaxed its ends and its elastic band, unless a member's note says otherwise. The other hybrids are single points on HSE06's path, and the other functionals on r²SCAN's. Each member has its own lowest route, so the partner atoms can differ, as well as what the series changes. A route has a start and an end. Each is this route's own local minimum, with the reactants or the products side by side, and their lowest form can lie well under it. A site alone was relaxed once from the clean stack's structure, with no search for lower forms. Against 10 measured activation energies of H₂'s reaction with dangling bonds and of the H's loss, with zero-point terms, HSE06 was 0.35 eV off on average (16% of their size). That missed our marks, but beat predicting no change between like cases. The others' mean misses were: HISS 0.36 eV (17%), r²SCAN 0.39 eV (18%). At the Si and Ge of a channel, its barriers counted from H₂ in the gas were on average 0.33 eV too low (21%), and its energies to free an H atom 0.48 eV too high (18%). Some of the measured barriers count from H₂ dissolved in the oxide, which could move that first error by 0.1 eV (6%) either way. Those are all in Si, SiGe, SiC or SiO₂, and no other material's, passivant's or step's energy was checked. On SiO₂ on Si(001) (model 3): The disorder of so small a cell leaves a built-in field of about 0.5 V/nm in the film, in HSE06, which shifts its levels with depth."}, {"for": ["25%: a dangling bond on Si, backed by three O, with Si₀.₇₅Ge₀.₂₅"], "about": "Plane-wave PAW DFT, with waves that fade out about a cutoff of 510 eV and end at 561, the one k-point (¼, ¼, ¼) and 0.01 eV of Gaussian smearing. A learned potential proposed each route, and r²SCAN and HSE06 each relaxed its ends and its elastic band, unless a member's note says otherwise. The other hybrids are single points on HSE06's path, and the other functionals on r²SCAN's. Each member has its own lowest route, so the partner atoms can differ, as well as what the series changes. A route has a start and an end. Each is this route's own local minimum, with the reactants or the products side by side, and their lowest form can lie well under it. A site alone was relaxed once from the clean stack's structure, with no search for lower forms. Against 10 measured activation energies of H₂'s reaction with dangling bonds and of the H's loss, with zero-point terms, HSE06 was 0.35 eV off on average (16% of their size). That missed our marks, but beat predicting no change between like cases. The others' mean misses were: HISS 0.36 eV (17%), r²SCAN 0.39 eV (18%). At the Si and Ge of a channel, its barriers counted from H₂ in the gas were on average 0.33 eV too low (21%), and its energies to free an H atom 0.48 eV too high (18%). Some of the measured barriers count from H₂ dissolved in the oxide, which could move that first error by 0.1 eV (6%) either way. Those are all in Si, SiGe, SiC or SiO₂, and no other material's, passivant's or step's energy was checked. On SiO₂ on strained Si₀.₇₅Ge₀.₂₅(001): The disorder of so small a cell leaves a built-in field of about 0.5 V/nm in the film, in HSE06, which shifts its levels with depth. The alloy's order has two planes of pure Si and two of half Ge in turn, which a trend with depth will follow. The three planes beside interface 2 have no Ge."}, {"for": ["50%: a dangling bond on Si, backed by three O, with Si₀.₅Ge₀.₅"], "about": "Plane-wave PAW DFT, with waves that fade out about a cutoff of 510 eV and end at 561, the one k-point (¼, ¼, ¼) and 0.01 eV of Gaussian smearing. A learned potential proposed each route, and r²SCAN and HSE06 each relaxed its ends and its elastic band, unless a member's note says otherwise. The other hybrids are single points on HSE06's path, and the other functionals on r²SCAN's. Each member has its own lowest route, so the partner atoms can differ, as well as what the series changes. A route has a start and an end. Each is this route's own local minimum, with the reactants or the products side by side, and their lowest form can lie well under it. A site alone was relaxed once from the clean stack's structure, with no search for lower forms. Against 10 measured activation energies of H₂'s reaction with dangling bonds and of the H's loss, with zero-point terms, HSE06 was 0.35 eV off on average (16% of their size). That missed our marks, but beat predicting no change between like cases. The others' mean misses were: HISS 0.36 eV (17%), r²SCAN 0.39 eV (18%). At the Si and Ge of a channel, its barriers counted from H₂ in the gas were on average 0.33 eV too low (21%), and its energies to free an H atom 0.48 eV too high (18%). Some of the measured barriers count from H₂ dissolved in the oxide, which could move that first error by 0.1 eV (6%) either way. Those are all in Si, SiGe, SiC or SiO₂, and no other material's, passivant's or step's energy was checked. On SiO₂ on strained Si₀.₅Ge₀.₅(001): The disorder of so small a cell leaves a built-in field of about 0.5 V/nm in the film, in HSE06, which shifts its levels with depth."}], "members": [{"member": "0%: a dangling bond on Si, backed by three O, with Si", "note": "In HSE06 and r²SCAN the step between the relaxed ends differs from its name, as Si112–O209 is bonded at both ends. In r²SCAN another route's end, with the products placed otherwise, lies 1.10 eV under this one's, so the barrier from there is that much higher.", "HSE06": 0.3, "HISS": 0.34, "LC-ωPBE": 0.49, "r²SCAN": -0.02, "r²SCAN+rVV10": -0.22, "RPBE": 0.5}, {"member": "25%: a dangling bond on Si, backed by three O, with Si₀.₇₅Ge₀.₂₅", "note": "In HSE06 and r²SCAN the step between the relaxed ends differs from its name, as Si112–O209 is bonded at both ends. In HSE06 and r²SCAN the H that is given off ends bonded to Si1, and not as a free atom. In r²SCAN the path passes a well of at least 0.21 eV, so it is more than one step, and only one of its tops was climbed.", "HSE06": 0.4, "HISS": 0.46, "LC-ωPBE": 0.64, "r²SCAN": 0.08, "r²SCAN+rVV10": -0.12, "RPBE": 0.57}, {"member": "50%: a dangling bond on Si, backed by three O, with Si₀.₅Ge₀.₅", "note": "In HSE06 and r²SCAN the program warned that an end may lie above its minimum, which would make the barrier from it too low. In HSE06 the path passes a well of at least 0.50 eV, so it is more than one step, and only one of its tops was climbed. In HSE06 the path dips at least 0.38 eV under its start on that side of the top, so the barrier from that dip is higher. In HSE06 the path dips at least 0.07 eV under its end on that side of the top, so the barrier from that dip is higher. In r²SCAN the path dips at least 0.08 eV under its start on that side of the top, so the barrier from that dip is higher.", "HSE06": 0.34, "HISS": 0.38, "LC-ωPBE": 0.54, "r²SCAN": 0.12, "r²SCAN+rVV10": -0.08, "RPBE": 0.63}], "agreement": {"margin": 0.05, "all methods": {"on_each_member's_sign": {"agree": 0, "disagree": 3}, "on_each_pair's_order": {"agree": 1, "disagree": 1, "too_close_to_tell": 1}}, "HISS against HSE06": {"on_each_member's_sign": {"agree": 3, "disagree": 0}, "on_each_pair's_order": {"agree": 2, "disagree": 0, "too_close_to_tell": 1}, "mean_difference": 0.0467, "mean_absolute_difference_as_percent_of_the_mean_size": 13.5, "mean_absolute_difference_in_changes_between_members_as_percent_of_their_mean_size": 20.0}, "LC-ωPBE against HSE06": {"on_each_member's_sign": {"agree": 3, "disagree": 0}, "on_each_pair's_order": {"agree": 2, "disagree": 0, "too_close_to_tell": 1}, "mean_difference": 0.21, "mean_absolute_difference_as_percent_of_the_mean_size": 60.6, "mean_absolute_difference_in_changes_between_members_as_percent_of_their_mean_size": 50.0}, "r²SCAN against HSE06": {"on_each_member's_sign": {"agree": 2, "disagree": 0, "too_close_to_tell": 1}, "on_each_pair's_order": {"agree": 1, "disagree": 0, "too_close_to_tell": 2}, "mean_difference": -0.287, "mean_absolute_difference_as_percent_of_the_mean_size": 82.7, "mean_absolute_difference_in_changes_between_members_as_percent_of_their_mean_size": 100.0}, "r²SCAN+rVV10 against HSE06": {"on_each_member's_sign": {"agree": 0, "disagree": 3}, "on_each_pair's_order": {"agree": 1, "disagree": 0, "too_close_to_tell": 2}, "mean_difference": -0.487, "mean_absolute_difference_as_percent_of_the_mean_size": 140.4, "mean_absolute_difference_in_changes_between_members_as_percent_of_their_mean_size": 100.0}, "RPBE against HSE06": {"on_each_member's_sign": {"agree": 3, "disagree": 0}, "on_each_pair's_order": {"agree": 1, "disagree": 1, "too_close_to_tell": 1}, "mean_difference": 0.22, "mean_absolute_difference_as_percent_of_the_mean_size": 63.5, "mean_absolute_difference_in_changes_between_members_as_percent_of_their_mean_size": 120.0}}}]}